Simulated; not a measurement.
{"formula": "Ti2FePtSb2", "space_group": "I-42d", "property": "point defect", "of": {"defect": "Sb vacancy"}, "method": {"name": "DD-RSH-CAM supercell at one k-point, with the atoms held where r²SCAN left them after a search in PBEsol, and corrected for its size", "program": "VASP 6.6.1, with our DFT code for the band gap and the permittivities, and pydefect 0.10.1 for the correction"}, "notes": ["Charges from +3 to −3 were calculated, in a supercell of 60 atoms whose images lie 11.3 Å apart. There, at one mean-value k-point, away from Γ, VASP relaxed 22 defect structures with PBEsol, and then, with r²SCAN, the best at each charge that the defect held. A relaxation stops, often at its first step in the second functional, once it is predicted to gain under 4 meV more in the first or 8 meV in the second, and that gain is counted. One that runs out of steps may have up to 50 meV left. The size correction (after Kumagai and Oba) uses a static permittivity of 32 to 34 by axis.", "Each charge's spin was chosen at a k-point that splits degenerate levels, and in PBEsol unless another came close there, so a higher one may be the true one."], "caution": "Some of these results are doubtful; see the notes after them.", "structure": {"cell": {"a": 6.056, "c": 11.966}, "sites": [["Ti", "8d", 0.2374, 0.25, 0.125], ["Fe", "4a", 0, 0, 0], ["Pt", "4b", 0, 0, 0.5], ["Sb", "8d", 0.769, 0.25, 0.125]], "relaxed_in": "r²SCAN", "starting_structure": "a calculated one from the Open Quantum Materials Database"}, "values": {"host_band_gap_eV": 1.36, "stable_charges": null, "transition_levels": [{"charges": "+2/-3", "above_valence_band_eV": null, "below_conduction_band_eV": null}]}, "ground_state": {"method": "r²SCAN", "program": "our DFT code", "energy_above_hull_meV_per_atom": 0, "magnetic_order": "none"}, "notes_on_the_results": {"notes": ["VASP then ran DD-RSH-CAM on six of the defect's structures and on the perfect cell, with the atoms held. Those are the states that were stable in r²SCAN or might become so, and the hybrid hasn't tested any other charge. The valence-band top is the perfect cell's highest level, moved by r²SCAN's step from its k-point to the true top, and the gap of 1.4 eV is DD-RSH-CAM's by our DFT code. These values leave out spin–orbit coupling, which narrows the ground state's gap by 0.05 eV. DD-RSH-CAM's share of exact exchange falls from 100% at short range to 5% at long range, which is the inverse of the crystal's electronic permittivity, and is half way between at 0.3 Å. Where a band edge is made of d levels whose shell isn't full, DD-RSH-CAM's gap can be far too wide: by 1 to 3 eV in the monoxides from MnO to NiO (Liu et al., 2020, J. Phys.: Condens. Matter 32, 015502). In our tests it is 0.7 eV too wide in TiO₂, whose shell is empty, and in LiCoO₂, whose cobalt has no moment, it is 6.5 eV where HSE06 gives 4.2.", "The study in r²SCAN has these doubts. The closed shell at a charge of +1 came out unstable beside a stable open one, from whose structure it wasn't started. So a lower form or spin of it may have been missed, and its energy and levels aren't settled. That charge may be the lowest in mid-gap, so the energy there isn't settled. A separate search, for the crystal's doping limits, found this defect lower, with a formation energy at the valence-band top of 8.03 eV at a charge of −4. So which charges are stable isn't settled, nor is any level or energy that this undercuts. The hybrid ran only on its structures, so a level beside a charge of +1 and −4 isn't settled here either.", "As the Fermi level rises through the gap, the defect's charge seems to go from +2 to −3. (+2/−3) isn't settled: at a charge of +1, a further electron may well be held like the one before it, but this method can't show by how much. Whatever that state's energy, the charges +2 and 0 cross 0.96 eV above the valence-band top and 0.41 eV below the conduction-band bottom. The charge of +2 may not be stable at all, since the state at a charge of −2 may lie lower. The charge of −3 may not be stable at all, since the state at a charge of +1 may lie lower.", "Counting from the valence-band top, the study from r²SCAN's energies, in HSE06's gap of 1.6 eV, has (+2/0) at 0.52 eV; (0/−1) at 0.68 eV; (−1/−2) at 0.79 eV; (−2/−3) at 1.03 eV. That puts (+2/0) 1.08 eV, (0/−1) 0.91 eV, (−1/−2) 0.80 eV and (−2/−3) 0.56 eV below HSE06's conduction-band bottom. Not all of that study's levels are settled.", "At a charge of +2, with one unpaired electron, its 2 nearest Fe (at first 2.55 Å away) move about 0.15 Å inwards, its 2 nearest Pt (at first 2.68 Å away) move about 0.1 Å inwards, and its 5 nearest Ti (at first 2.84 to 3.03 Å away) move about 0.05 Å outwards. At a charge of −3, with two unpaired electrons, its 2 nearest Fe (at first 2.55 Å away) move about 0.1 Å outwards, its 2 nearest Pt (at first 2.68 Å away) move about 0.05 Å inwards, and its 5 nearest Ti (at first 2.84 to 3.03 Å away) move about 0.1 Å inwards.", "In DD-RSH-CAM some of the charge is in a band at a charge of −2, so that state is left out.", "At a charge of +2, DD-RSH-CAM leaves a force of 1.3 eV/Å, net of any in the perfect cell, on an atom, so that state might gain up to some tenths of an eV by relaxing.", "At a charge of +2 and −3 the host's own atoms have taken moments in the hybrid, which the runs without spin lack. That can make it far too stable, so these levels and energies can't be trusted. This method has missed carriers that trap themselves on low-spin Co in its oxides, so it may miss one on Fe and Pt here, and a level near a band edge may in truth be deeper.", "These further numbers aren't settled. A state at a charge of −2 isn't counted, since some of the charge is in a band. If it is counted, then by DD-RSH-CAM's own states, at +2, +1, 0, −1, −2 and −3, (+2/−2) lies 0.66 eV above the valence-band top, (−2/−3) lies 0.52 eV below the conduction-band bottom and (+2/+1) lies 22.68 eV inside the conduction band. A level so far inside a band says little of the defect, since one of its two states is then far from the lowest at its charge. The energy of so spread an electron depends on the cell. At its one k-point, the perfect crystal's lowest empty level lies 0.00 eV above the conduction-band bottom, and the electron gains up to 0.10 eV by exchange with itself.", "The remaining notes are on the crystal's structure and ground state.", "Without spin–orbit coupling, a narrow gap in r²SCAN of a compound of Sb, Te, Hg or Tl can be too wide as well as too narrow."], "on_the_method": {"known_error": "This sort of defect wasn't checked systematically, but donors' levels deeper than 0.1 eV were 0.4 eV from measured ones on average, and anion vacancies' 0.2 eV."}}, "run_times": {"this_property": ["Our DFT code, r²SCAN DFPT permittivity and Born charges with their ground state (12 atoms, 5×5×5 k-mesh, further k-points of its own for the field's response): 31 s on 16 vCPUs (AMD EPYC).", "Our DFT code, RPA@r²SCAN dielectric matrix at one q-point with its ground state (12 atoms, 4 k-points, 915 empty bands, 150 eV screening cutoff): 17 s on 16 vCPUs (AMD EPYC).", "Our DFT code, DD-RSH-CAM single point (12 atoms, 75 k-points): 82 s on 16 vCPUs (AMD EPYC).", "Our DFT code, DD-RSH-CAM's screened stand-in single point with band energies (12 atoms, 75 k-points, bands at 4 k-points): 2.0 min on 16 vCPUs (AMD EPYC).", "Our DFT code, r²SCAN single point (12 atoms, 75 k-points): 9 s on 4 vCPUs (AMD EPYC).", "Our DFT code, HSE06 single point with band energies (12 atoms, 75 k-points, bands at 4 k-points): 1.8 min on 16 vCPUs (AMD EPYC).", "Our DFT code, r²SCAN single point with band energies (12 atoms, 5×5×5 k-mesh, bands at 4 k-points): 9 s on 4 vCPUs (AMD EPYC).", "Our DFT code, r²SCAN DFPT Γ-point phonons, permittivity and Born charges with their ground state (12 atoms, 5×5×5 k-mesh, further k-points of its own for the field's response): 55 s on 16 vCPUs (AMD EPYC).", "pydefect, finite-size charge corrections, 30 runs: 2 to 3 s each on 4 vCPUs (AMD EPYC), summing to 71 s.", "Its runs, timed or not, include those on the perfect crystal, and the semilocal search for the defect's structures."]}}